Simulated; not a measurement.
{"formula": "K2Hg2Bi", "space_group": "Immm", "property": "relaxed structure and formation energy", "method": {"name": "r²SCAN+rVV10", "program": "our DFT code"}, "notes": ["A learned potential took the relaxation's first steps, and DFT finished it. No distortion of lower symmetry was looked for, except any that an order of spins or orbitals brings, so the crystal may be unstable against one.", "The values with spin–orbit coupling rest on a further run, with no atom moved. All the others leave it out. In our tests on six compounds, our DFT code and VASP differed by 0.01 eV per atom on average in the coupling's effect on the formation energy.", "The hull is built from a list of measured and predicted phases of these elements, in the same method. Most of those were relaxed by a learned potential and then loosely by DFT, which in a few left the potential's cell as it was.", "Without spin–orbit coupling, which lowers free atoms of Tl, Pb, Bi and Po, the cohesive energy is too high.", "The states at the Fermi level are averaged over about 0.1 eV.", "The formation energy is relative to bcc K, solid Hg and rhombohedral Bi.", "Our list of phases has no other structure of this formula, so none was compared."], "values": {"formation_energy_eV_per_atom": -0.367, "energy_above_hull_meV_per_atom": 13, "cohesive_energy_eV_per_atom": 1.54, "band_gap_eV": 0.0, "states_at_fermi_level_per_eV_per_atom": 0.27, "unenhanced_sommerfeld_coefficient_mJ_per_K2_per_mol_of_atoms": 0.63, "density_g_per_cm3": 6.85, "volume_Å3_per_atom": 33.39, "magnetic_order": "none", "formation_energy_with_spin_orbit_eV_per_atom": -0.38, "band_gap_with_spin_orbit_eV": 0.0, "states_at_fermi_level_with_spin_orbit_per_eV_per_atom": 0.38, "dimensions_of_bonding": 3, "is_polar": false, "nearest_neighbours_Å": {"Hg–Hg": 3.04, "Hg–Bi": 3.16, "K–Hg": 3.44}, "neighbours": {"K": "6 Hg (2 at 3.44 and 4 at 3.54 Å), 4 Bi (2 at 3.86 and 2 at 3.90 Å) and 1 K at 3.86 Å", "Hg": "1 Hg at 3.04 Å, 2 Bi at 3.16 Å and 6 K (2 at 3.44 and 4 at 3.54 Å)", "Bi": "4 Hg at 3.16 Å and 8 K (4 at 3.86 and 4 at 3.90 Å) [distorted icosahedron]"}, "lowest_mixture_of_other_formulas": [{"formula": "K3Hg4Bi2", "space_group": "C2/m", "share_of_atoms": 0.415, "formation_energy_eV_per_atom": -0.357, "structure_is_from": "Alexandria"}, {"formula": "K4HgBi2", "space_group": "C222_1", "share_of_atoms": 0.377, "formation_energy_eV_per_atom": -0.484, "structure_is_by_analogy": true}, {"formula": "K2Hg7", "space_group": "P-3m1", "share_of_atoms": 0.208, "formation_energy_eV_per_atom": -0.235, "structure_is_from": "the Materials Project"}], "energy_above_that_mixture_meV_per_atom": 13}, "structure": {"cell": {"a": 5.103, "b": 6.783, "c": 9.646}, "sites": [["K", "4i", 0, 0, 0.2999], ["Hg", "4g", 0, 0.2757, 0], ["Bi", "2b", 0, 0.5, 0.5]], "relaxed_in": "r²SCAN+rVV10", "before_relaxation": {"source": "a calculated one from the Alexandria database", "space_group": "Immm", "cell": {"a": 5.168, "b": 6.941, "c": 10.028}, "sites": [["K", "4i", 0, 0, 0.2996], ["Hg", "4g", 0, 0.2729, 0], ["Bi", "2b", 0, 0.5, 0.5]]}}, "notes_on_the_results": {"notes": ["The relaxed crystal is itself among the listed phases, one from Alexandria.", "No lower state came from starting with parallel spins."], "on_the_method": {"known_error": "On compounds with a large volume per atom in our tests, it missed measured formation enthalpies by 0.06 eV per atom and volumes by 1.7% on average. Its competing phases and elements may have used any of our builds. Put on one zero, their energies agreed within 0.13 meV per atom in nine of ten, but about one magnetic run in fifty ended in another state."}}, "run_times": {"relaxation_and_ground_state": ["The learned potential PET-MAD, first guess at the structure, which DFT may not use (5 atoms): 11 s on 4 vCPUs (AMD EPYC).", "Our DFT code, r²SCAN+rVV10 single point, 5 runs (5 atoms): from 12 s (72 k-points, spin-polarised) to 23 s (576 k-points) on 4 vCPUs (Intel Xeon), summing to 78 s.", "Our DFT code, r²SCAN+rVV10 relaxation (5 atoms, 240 k-points, 6 steps): 16 s on 16 vCPUs (Intel Xeon).", "Our DFT code, r²SCAN+rVV10 single point with band energies (5 atoms, 256 k-points, bands at 231 k-points): 7 s on 16 vCPUs (Intel Xeon).", "Our DFT code, r²SCAN+rVV10 single point with density of states (5 atoms, 128 k-points, 1,024-point k-mesh for the density of states): 19 s on 4 vCPUs (Intel Xeon).", "Our DFT code, r²SCAN+rVV10+SOC single point with density of states (5 atoms, 128 k-points, 1,024-point k-mesh for the density of states): 21 s on 16 vCPUs (Intel Xeon).", "Together these used 19 vCPU-minutes."]}}